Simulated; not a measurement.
{"formula": "Ba5Se4S", "space_group": "Immm", "property": "self-trapping of a carrier as a small polaron", "of": {"carrier": "electron"}, "method": {"name": "r²SCAN+rVV10 supercell at one k-point, searched from several distortions in PBEsol, with the carrier's self-interaction avoided by taking its energy from an orbital of the distorted, neutral cell and its forces from a run with a twentieth of it", "program": "VASP 6.6.1, with our DFT code for the permittivities", "known_error": "In 34 cases in oxides and halides, of which only three were free holes, it agreed with measurement on whether a carrier traps itself."}, "notes": ["A starting distortion around a single atom was calculated for Ba, and for no other element.", "Only a few of the crystal's bonds and sites were distorted, so a trap elsewhere isn't ruled out.", "The remaining notes are on the crystal's structure and ground state.", "The gap in r²SCAN+rVV10 is typically 20 to 30% too narrow, by our tests."], "values": {"trapping_energy_eV": 0.0}, "structure": {"cell": {"a": 4.64, "b": 6.57, "c": 23.216}, "sites": [["Ba", "2a", 0, 0, 0], ["Ba", "4i", 0, 0, 0.2007], ["Ba", "4i", 0, 0, 0.4036], ["Se", "4j", 0.5, 0, 0.0996], ["Se", "4j", 0.5, 0, 0.3016], ["S", "2d", 0.5, 0, 0.5]], "relaxed_in": "r²SCAN+rVV10", "starting_structure": "a calculated one from the Alexandria database"}, "ground_state": {"method": "r²SCAN+rVV10", "program": "our DFT code", "energy_above_hull_meV_per_atom": 4, "magnetic_order": "none"}, "notes_on_the_results": {"notes": ["The supercell has 50 atoms, and its images lie 11.4 Å apart. In that cell, at one mean-value k-point, away from Γ, VASP relaxed three starting distortions with PBEsol, in which none bound the electron, and then the likeliest of them with r²SCAN+rVV10. In r²SCAN+rVV10, at that k-point, the undistorted cell's lowest empty orbital is 87% on Ba and 12% on Se, counting only what lies within spheres about the atoms, which would miss much of it if it is s-like.", "No self-trapped electron was found. From the likeliest starting structure it spread too far to count as localised in both functionals, even when the forces that it exerts on the atoms were artificially increased. So the trapping energy is given as 0. A large polaron, wider than the cell, isn't ruled out."]}, "run_times": {"this_property": ["Our DFT code, r²SCAN single point, 2 runs (10 atoms): 9 s (25 k-points) and 16 s (120 k-points) on 4 vCPUs (AMD EPYC).", "Our DFT code, r²SCAN single point with band energies, 2 runs (10 atoms, 25 k-points): 10 s (bands at 13 k-points) and 20 s (bands at 59 k-points) on 4 vCPUs (AMD EPYC).", "Our DFT code, r²SCAN DFPT Γ-point phonons, permittivity and Born charges with their ground state (10 atoms, 40 k-points, further k-points of its own for the field's response): 61 s on 16 vCPUs (Intel Xeon)."]}}